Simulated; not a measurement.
{"formula": "TaFeGa", "space_group": "Imma", "property": "orbital make-up of the electronic states", "method": {"name": "r²SCAN, with Löwdin's projections of the states", "program": "our DFT code", "known_error": "In our tests on 61 crystals, our DFT code and VASP agreed within 0.05 eV on a centre and 1 point on a share nine times in ten, but another choice of orbitals often changes a share by 10 to 60% of itself, and typically moves a centre by 0.1 eV, or by 0.3 for an early metal's d and 0.7 for a metal's p."}, "notes": ["Our DFT code projects the states on free atoms' orbitals, made orthogonal by Löwdin's method, and our own script averages over energy, so counts and shares are approximate.", "A shell's centre is the mean energy of the middle 80% of its filled states, over all its element's atoms, and its marks are the means around their 10% and 90% points. Its count includes its share of the bonds, so a formally empty shell has one too.", "Energies are from the Fermi level, and states are counted down to −12 eV, or −17 for Ta 5d, Ga 4s and Ga 4p. A shell may have gaps between its marks, so its centre is a mean and needn't be a level. Weight in a distant band can pull a mark far out, and the centre too.", "Densities of states are of both spins, and are converged to about 5%, except beside narrow peaks and in dips. Those at the Fermi level are averaged over about 0.1 eV, so beside a steep edge they take in its tail.", "The rest of the states lies in shells that aren't named, such as most elements' outer s, or in no orbital, as between the atoms. Most metals' empty p shells aren't projected on, so their neighbours' counts and shares take in part of that weight.", "These states are calculated without spin–orbit coupling, which would split Ta 5d.", "The remaining notes are on the crystal's structure and ground state.", "r²SCAN puts the magnetic metals Cr, Fe and Co too low in energy beside many of their compounds, so one that has been made can seem unstable, most of all where that element is among its competing phases.", "r²SCAN can give a metal moments that are too large, or that the real one lacks, and can choose the wrong order."], "caution": "The crystal's structure or ground state is in some doubt; see the notes after the results.", "structure": {"cell": {"a": 4.873, "b": 5.005, "c": 6.984}, "sites": [["Ta", "4e", 0, 0.25, 0.625], ["Fe", "4c", 0.25, 0.25, 0.25], ["Ga", "4a", 0, 0, 0]], "relaxed_in": "r²SCAN", "starting_structure": "a calculated one from the Alexandria database"}, "values": {"filled_shells": {"Ta 5d": {"electrons_per_atom": 4.1, "centre_eV": -2.01, "lower_mark_eV": -5.3, "upper_mark_eV": -0.4}, "Fe 3d": {"electrons_per_atom": 6.7, "centre_eV": -2.49, "lower_mark_eV": -4.3, "upper_mark_eV": -0.7}, "Ga 4s": {"electrons_per_atom": 1.0, "centre_eV": -7.7, "lower_mark_eV": -10.2, "upper_mark_eV": -2.9}, "Ga 4p": {"electrons_per_atom": 2.6, "centre_eV": -3.88, "lower_mark_eV": -7.8, "upper_mark_eV": -1.2}}, "states_at_the_fermi_level_per_eV_per_atom": 0.44, "mean_states_per_eV_per_atom_in_ranges_from_the_fermi_level": {"−1.5 to 0 eV": 0.91, "−0.3 to 0 eV": 0.63, "0 to 0.3 eV": 0.38, "0 to 1.5 eV": 0.54}, "shares_at_the_fermi_level_percent": {"Ta 5d": 46, "Fe 3d": 40, "Ga 4p": 7, "Ga 4s": 1, "the rest": 6}, "states_at_the_fermi_level_per_eV_per_atom_of_its_element": {"Ta 5d": 0.61, "Fe 3d": 0.53, "Ga 4s": 0.012, "Ga 4p": 0.089}}, "ground_state": {"method": "r²SCAN", "program": "our DFT code", "energy_above_hull_meV_per_atom": 4, "magnetic_order": "ferromagnetic", "kind_of_order_is_decided_in_this_method": false}, "notes_on_the_results": {"notes": ["Within 1.5 eV of the Fermi level the density of states, per eV and atom and averaged over about 0.1 eV, is highest (1.17) at the lower end of that range. Within 1.5 eV of the Fermi level it is lowest (0.38) at +0.10 eV.", "The remaining notes are on the crystal's structure and ground state.", "The magnetic order is undecided, since the lowest states are too close to rank with confidence."]}, "run_times": {"this_property": ["Our DFT code, r²SCAN single point with density of states (6 atoms, 9×9×9 k-mesh, 17×17×17 k-mesh for the density of states, spin-polarised): 45 s on 16 vCPUs (AMD EPYC)."]}}